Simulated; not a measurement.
{"formula": "Ce8Sb2S15", "space_group": "I4_1cd", "property": "a calculation that gave no result", "of": "relaxed structure and ground state", "method": {"name": "r²SCAN+D3", "program": "dft", "in_general": "The crystal is relaxed with density functional theory in a plane-wave PAW code, using r²SCAN+D3, with spin. That is r²SCAN, a meta-GGA functional, with the D3(BJ) correction for dispersion forces. DFT starts from a learned potential's guess (PET-MAD or PET-OMat) where that lies near the starting structure, and from the starting structure too where the guess goes far. A few collinear magnetic orders are tried wherever a moment survives, and the relaxation keeps the starting symmetry unless such an order lowers it. All this is at 0 K, for perfectly ordered crystals, without zero-point energy, spin–orbit coupling or a Hubbard U. D3 adds an attraction between pairs of atoms, whose strength goes by their elements and their numbers of neighbours. It is used with Becke–Johnson damping and without its three-body term. D4 has one, but its pair terms differ too, since they depend on charges and have other fitted numbers. In the binding between layers, chains or molecules, that difference outweighed the triples in about half of 38 crystals that we compared. For some elements the pairs' strength can change abruptly with the number of neighbours, which put steps of up to 75 meV per atom in the energies of their measured crystals as we scaled the cells. Such steps turned up with Cr, Mn, Fe, Co, Ni, Ge, Mo, Tc, Ru, Pd, In, Sn, W, Re, Tl and Pb, though seldom with some of them."}, "notes": ["Its times may leave out other runs that it had begun."], "structure": {"relaxed_in": null, "starting_structure": "a measured one from the Crystallography Open Database", "before_relaxation": {"space_group": "I4_1cd", "cell": {"a": 15.787, "c": 19.799}, "sites": [["Ce", "16b", 0.0189, 0.1498, 0], ["Ce", "16b", 0.0196, 0.3455, 0.8804], ["Ce", "16b", 0.1383, 0.2067, 0.248], ["Ce", "16b", 0.1424, 0.3506, 0.0671], ["Sb", "16b", 0.1028, 0.2844, 0.6651], ["S", "8a", 0, 0, 0.0689], ["S", "16b", 0.0235, 0.1714, 0.3612], ["S", "16b", 0.0267, 0.3267, 0.5164], ["S", "16b", 0.0367, 0.3487, 0.1914], ["S", "16b", 0.038, 0.1475, 0.6945], ["S", "16b", 0.1569, 0.1666, 0.1011], ["S", "16b", 0.1589, 0.2464, 0.9411], ["S", "16b", 0.1606, 0.3267, 0.7778]]}}, "notes_on_the_results": {"notes": ["It was stopped before it finished."]}, "run_times": {"this_calculation": ["The learned potential PET-MAD, first guess at the structure, which DFT may not use (100 atoms): 19 s on 4 vCPUs (AMD EPYC).", "r²SCAN+D3 single point, with its SCF unconverged, 96 runs (100 atoms, spin-polarised): from 15 min (2×2×2 k-mesh, light settings) to 6.4 h (32 k-points) on 16 vCPUs, summing to 78 h.", "r²SCAN+D3 single point, 25 runs (100 atoms, spin-polarised): from 65 min to 7.5 h (both of those: 2×2×2 k-mesh, light settings) on 32 vCPUs, summing to 79 h.", "r²SCAN+D3 single point (100 atoms, 2×2×2 k-mesh, light settings): 22 min on 16 vCPUs (Intel Xeon).", "r²SCAN+D3 relaxation, with its SCF unconverged (100 atoms, 2×2×2 k-mesh, spin-polarised): 32 min on 16 vCPUs (Intel Xeon).", "r²SCAN+D3 relaxation (100 atoms, 2×2×2 k-mesh, spin-polarised, 8 steps): 6.8 h on 32 vCPUs (Intel Xeon).", "r²SCAN+D3 single point, out of memory, 39 runs (100 atoms, 2×2×2 k-mesh, spin-polarised, light settings): 2 s each on 32 vCPUs (AMD EPYC), summing to 78 s.", "Together these used 4014 vCPU-hours."]}}